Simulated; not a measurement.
{"formula": "Y6AgAl", "space_group": "I4/mmm", "property": "altermagnetism and spin splitting", "method": {"name": "r²SCAN", "program": "dft", "known_error": "Its classing of a given order agreed with a second analysis for all 137 antiferromagnets in our tests, so it is as sure as the calculated order and structure."}, "caution": "The crystal's structure or ground state is in some doubt; see the notes after the results.", "structure": {"cell": {"a": 5.261, "c": 16.569}, "sites": [["Y", "4e", 0, 0, 0.2524], ["Y", "8g", 0, 0.5, 0.1069], ["Ag", "2a", 0, 0, 0], ["Al", "2b", 0, 0, 0.5]], "relaxed_in": "r²SCAN", "starting_structure": "a calculated one from the Alexandria database"}, "values": {"is_altermagnet": false, "largest_spin_moment_within_a_sphere_μB": 0.37}, "ground_state": {"method": "r²SCAN", "program": "dft", "energy_above_hull_meV_per_atom": 44, "magnetic_order": "antiferromagnetic"}, "notes_on_the_results": {"notes": ["In the calculated order, spins are parallel out to 3.72 Å, and opposed in all of the Y2–Y2 pairs at 4.74 Å and in none at 5.14 Å. An element's sites are numbered as they come in the structure. The real crystal's pattern can be another.", "It isn't an altermagnet, since a translation takes one spin's atoms to the other's, which makes the two spins' bands the same at every k-point. None of the orders that were searched is one.", "The remaining notes are on the crystal's structure and ground state.", "DFT often gives a metal weak moments that the real one lacks, so this one's may not be real."]}}